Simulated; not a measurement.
{"formula": "Sc4NiPt5", "space_group": "C2/m", "property": "relaxed structure and formation energy", "method": {"name": "r²SCAN", "program": "our DFT code", "known_error": "On alloys and other crystals with few anions or none in our tests, it missed measured formation enthalpies by 0.05 eV per atom and volumes by 1.5% on average. Its competing phases and elements may have used any of our builds. Put on one zero, their energies agreed within 0.13 meV per atom in nine of ten, but about one magnetic run in fifty ended in another state."}, "notes": ["A learned potential took the relaxation's first steps, and DFT finished it. No distortion of lower symmetry was looked for, except any that an order of spins or orbitals brings, so the crystal may be unstable against one.", "The values with spin–orbit coupling rest on a further run, with no atom moved. All the others leave it out. In our tests on six compounds, our DFT code and VASP differed by 0.01 eV per atom on average in the coupling's effect on the formation energy.", "The hull is built from a list of measured and predicted phases of these elements, in the same method. Most of those were relaxed by a learned potential and then loosely by DFT, which in a few left the potential's cell as it was.", "In our tests the cohesive energies of 22 transition metals missed by 0.4 eV per atom on average, and a compound carries its elements' errors in proportion.", "The states at the Fermi level are averaged over about 0.1 eV.", "A label such as Sc1 counts that element's sites, in the structure's order.", "The formation energy is relative to hcp Sc (ferromagnetic in r²SCAN, unlike the real metal; the moments lower that metal by about 40 meV per Sc atom), ferromagnetic fcc Ni and fcc Pt.", "Our list of phases has no other structure of this formula, so none was compared."], "values": {"formation_energy_eV_per_atom": -1.143, "energy_above_hull_meV_per_atom": 33, "cohesive_energy_eV_per_atom": 6.06, "band_gap_eV": 0.0, "states_at_fermi_level_per_eV_per_atom": 0.57, "unenhanced_sommerfeld_coefficient_mJ_per_K2_per_mol_of_atoms": 1.35, "density_g_per_cm3": 11.66, "volume_Å3_per_atom": 17.29, "magnetic_order": "none", "formation_energy_with_spin_orbit_eV_per_atom": -1.118, "band_gap_with_spin_orbit_eV": 0.0, "states_at_fermi_level_with_spin_orbit_per_eV_per_atom": 0.6, "dimensions_of_bonding": 3, "is_polar": false, "nearest_neighbours_Å": {"Ni–Pt": 2.59, "Sc–Pt": 2.69}, "neighbours": {"Sc1": "7 Pt at 2.71 to 2.96 Å, 1 Ni at 2.85 Å and 7 Sc at 3.45 to 3.58 Å", "Sc2": "8 Pt at 2.69 to 2.98 Å, 2 Ni at 3.15 Å and 5 Sc (2 at 3.45, 1 at 3.48 and 2 at 3.57 Å)", "Ni": "6 Pt (4 at 2.59 and 2 at 2.64 Å) and 6 Sc (2 at 2.85 and 4 at 3.15 Å)", "Pt1": "2 Ni at 2.64 Å, 4 Pt at 2.80 Å and 6 Sc (2 at 2.96 and 4 at 2.98 Å)", "Pt2": "7 Sc at 2.71 to 2.91 Å and 3 Pt (2 at 2.79 and 1 at 3.28 Å)", "Pt3": "2 Ni at 2.59 Å, 5 Sc at 2.69 to 2.77 Å and 4 Pt (2 at 2.80, 1 at 2.89 and 1 at 3.28 Å)"}, "lowest_mixture_of_other_formulas": [{"formula": "Sc2NiPt3", "space_group": "Cmmm", "share_of_atoms": 0.6, "formation_energy_eV_per_atom": -1.08, "structure_is_by_analogy": true}, {"formula": "ScPt", "space_group": "Cmcm", "share_of_atoms": 0.4, "formation_energy_eV_per_atom": -1.32, "structure_is_from": "OQMD"}], "energy_above_that_mixture_meV_per_atom": 33}, "structure": {"cell": {"a": 15.504, "b": 4.3, "c": 5.274, "beta": 100.42}, "sites": [["Sc", "4i", 0.1698, 0, 0.3167], ["Sc", "4i", 0.3867, 0, 0.2273], ["Ni", "2a", 0, 0, 0], ["Pt", "2c", 0, 0, 0.5], ["Pt", "4i", 0.2336, 0, 0.8301], ["Pt", "4i", 0.4392, 0, 0.758]], "relaxed_in": "r²SCAN", "before_relaxation": {"source": "a calculated one from the Alexandria database", "space_group": "C2/m", "cell": {"a": 15.499, "b": 4.358, "c": 5.317, "beta": 100.79}, "sites": [["Sc", "4i", 0.1702, 0, 0.3159], ["Sc", "4i", 0.3869, 0, 0.2265], ["Ni", "2a", 0, 0, 0], ["Pt", "2c", 0, 0, 0.5], ["Pt", "4i", 0.2334, 0, 0.8303], ["Pt", "4i", 0.4381, 0, 0.7558]]}}, "notes_on_the_results": {"notes": ["The ScPt in the mixture lies 15 meV per atom below a measured form, which is in space group Pm-3m (COD 1523662).", "The relaxed crystal is itself among the listed phases, one from Alexandria.", "Weak moments appear on a coarse mesh of k-points, but not on the finest."]}, "run_times": {"relaxation_and_ground_state": ["The learned potential PET-OMat, first guess at the structure, which DFT may not use (10 atoms): 9 s on 4 vCPUs (AMD EPYC).", "Our DFT code, r²SCAN single point, 2 runs (10 atoms): 14 s (196 k-points, light settings) and 18 s (64 k-points, spin-polarised) on 4 vCPUs (AMD EPYC).", "Our DFT code, r²SCAN single point, 18 runs (spin-polarised): from 8 s (10 atoms, 200 k-points, light settings) to 4.5 min (20 atoms, 288 k-points) on 16 vCPUs (AMD EPYC), summing to 13 min.", "Our DFT code, r²SCAN relaxation (10 atoms, 240 k-points, spin-polarised, 5 steps): 19 s on 16 vCPUs (AMD EPYC).", "Our DFT code, r²SCAN single point with band energies (10 atoms, 288 k-points, bands at 396 k-points): 20 s on 16 vCPUs (AMD EPYC).", "Our DFT code, r²SCAN single point with density of states (10 atoms, 120 k-points, 960-point k-mesh for the density of states): 13 s on 16 vCPUs (AMD EPYC).", "Our DFT code, r²SCAN+SOC single point with density of states (10 atoms, 120 k-points, 960-point k-mesh for the density of states): 39 s on 16 vCPUs (AMD EPYC).", "Together these used 4.0 vCPU-hours."]}}